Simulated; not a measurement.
{"formula": "C16H13BrO2", "space_group": "P2_1", "property": "relaxed structure and formation energy", "method": {"name": "r²SCAN+rVV10", "program": "dft", "known_error": "On molecular and organic crystals with hydrogen in our tests, none with a Hubbard U, it put 14 formation energies 0.1 eV per atom below their measured enthalpies, and made volumes 5% too small, on average. Its competing phases and elements may have used any of our builds. Put on one zero, their energies agreed within 0.13 meV per atom in nine of ten, but about one magnetic run in fifty ended in another state."}, "notes": ["The hull is built from a list of measured and predicted phases of these elements, in the same method. Most of those were relaxed by a learned potential and then loosely by DFT, which in a few left the potential's cell as it was.", "The formation energy leaves out zero-point energy, which matters with so much hydrogen.", "The cohesive energy is relative to free atoms, and not to free molecules.", "An organic compound can lie far above the hull and still keep, since its bonds change only over high barriers.", "The groups are judged by their atoms' distances, and leave out bonds to metals.", "A label such as C1 counts that element's sites, in the structure's order.", "The formation energy is relative to graphite, H₂ molecules, O₂ molecules and solid Br₂.", "Our list of phases has no other structure of this formula, so none was compared.", "In a crystal of molecules, the gap in r²SCAN+rVV10 was typically 35 to 45% narrower than by G₀W₀ in our tests."], "structure": {"cell": {"a": 12.612, "b": 3.89, "c": 12.892, "beta": 100.71}, "sites": [["C", "2a", 0.0562, 0, 0.3348], ["C", "2a", 0.0587, 0.5098, 0.669], ["C", "2a", 0.0999, 0.3588, 0.5861], ["C", "2a", 0.1128, 0.1661, 0.2708], ["C", "2a", 0.1328, 0.6658, 0.7508], ["C", "2a", 0.2083, 0.3695, 0.5801], ["C", "2a", 0.2292, 0.1221, 0.283], ["C", "2a", 0.2413, 0.6728, 0.7475], ["C", "2a", 0.2437, 0.1876, 0.0873], ["C", "2a", 0.2796, 0.5294, 0.6616], ["C", "2a", 0.2833, 0.2376, 0.1948], ["C", "2a", 0.3003, 0.2972, 0.0108], ["C", "2a", 0.3836, 0.4003, 0.2228], ["C", "2a", 0.398, 0.4665, 0.0411], ["C", "2a", 0.428, 0.4127, 0.5779], ["C", "2a", 0.4403, 0.5173, 0.1476], ["H", "2a", 0.0442, 0.2323, 0.5238], ["H", "2a", 0.0733, 0.331, 0.2075], ["H", "2a", 0.1022, 0.8384, 0.3961], ["H", "2a", 0.1049, 0.7803, 0.8175], ["H", "2a", 0.2358, 0.2519, 0.5136], ["H", "2a", 0.2669, 0.2555, 0.9281], ["H", "2a", 0.2989, 0.7924, 0.81], ["H", "2a", 0.3904, 0.5346, 0.5036], ["H", "2a", 0.4145, 0.4397, 0.3061], ["H", "2a", 0.4123, 0.1365, 0.5725], ["H", "2a", 0.4408, 0.5585, 0.981], ["H", "2a", 0.4854, 0.9606, 0.4049], ["H", "2a", 0.4839, 0.1517, 0.8276], ["O", "2a", 0.2856, 1.0023, 0.3634], ["O", "2a", 0.3868, 0.5569, 0.6645], ["Br", "2a", 0.1117, 0.9522, 0.0369]], "relaxed_in": "r²SCAN+rVV10", "before_relaxation": {"source": "a measured one from the Crystallography Open Database", "space_group": "P2_1", "cell": {"a": 12.73, "b": 4.006, "c": 13.003, "beta": 100.67}, "sites": [["C", "2a", 0.0559, 0, 0.3327], ["C", "2a", 0.0595, 0.5133, 0.6697], ["C", "2a", 0.0999, 0.3633, 0.5878], ["C", "2a", 0.1109, 0.1627, 0.2697], ["C", "2a", 0.1327, 0.6671, 0.7495], ["C", "2a", 0.2083, 0.374, 0.5822], ["C", "2a", 0.227, 0.1159, 0.2805], ["C", "2a", 0.2411, 0.6752, 0.747], ["C", "2a", 0.2423, 0.1802, 0.0858], ["C", "2a", 0.2787, 0.5302, 0.6619], ["C", "2a", 0.281, 0.2296, 0.1923], ["C", "2a", 0.2978, 0.2881, 0.0104], ["C", "2a", 0.3797, 0.3954, 0.2203], ["C", "2a", 0.394, 0.454, 0.0401], ["C", "2a", 0.4272, 0.4081, 0.581], ["C", "2a", 0.4349, 0.5082, 0.1455], ["H", "2a", 0.0519, 0.2505, 0.5344], ["H", "2a", 0.0745, 0.3095, 0.2176], ["H", "2a", 0.0963, 0.8606, 0.3846], ["H", "2a", 0.1075, 0.7676, 0.8065], ["H", "2a", 0.2334, 0.276, 0.5248], ["H", "2a", 0.2701, 0.2486, 0.9384], ["H", "2a", 0.2897, 0.7778, 0.8022], ["H", "2a", 0.393, 0.5122, 0.5151], ["H", "2a", 0.4087, 0.4301, 0.2922], ["H", "2a", 0.4121, 0.1681, 0.5783], ["H", "2a", 0.4321, 0.5309, 0.9884], ["H", "2a", 0.4954, 0.9439, 0.4084], ["H", "2a", 0.4992, 0.1229, 0.8342], ["O", "2a", 0.2822, 0.9996, 0.3594], ["O", "2a", 0.386, 0.5546, 0.6659], ["Br", "2a", 0.1124, 0.9451, 0.037]]}}, "values": {"formation_energy_eV_per_atom": -0.086, "energy_above_hull_meV_per_atom": 227, "cohesive_energy_eV_per_atom": 5.11, "band_gap_eV": 2.18, "gap_is_direct": false, "least_direct_gap_eV": 2.22, "density_g_per_cm3": 1.69, "volume_Å3_per_atom": 9.71, "magnetic_order": "none", "covalent_groups_of_non_metals_per_formula_unit": {"C16H13BrO2": 1}, "dimensions_of_bonding": 0, "is_polar": true, "nearest_neighbours_Å": {"C–H": 1.08, "C–O": 1.23, "C–C": 1.35, "C–Br": 1.91}, "neighbours": {"C1, C3, C4, C5, C6, C8, C12, C13, C14 and C16": "1 H at 1.08 to 1.09 Å and 2 C at 1.35 to 1.46 Å (C–C–C 118 to 127°)", "C2 and C11": "3 C at 1.40 to 1.50 Å", "C7 and C10": "1 O at 1.23 to 1.35 Å and 2 C at 1.40 to 1.50 Å", "C9": "2 C at 1.39 and 1.40 Å (122° apart) and 1 Br at 1.91 Å", "C15": "3 H at 1.09 Å and 1 O at 1.43 Å", "H1, H2, H3, H4, H5, H6, H7, H8, H9, H10, H11, H12 and H13": "1 C at 1.08 to 1.09 Å", "O1": "1 C at 1.23 Å", "O2": "2 C at 1.35 and 1.43 Å (117° apart)", "Br": "1 C at 1.91 Å"}, "lowest_mixture_of_other_formulas": [{"formula": "C", "share_of_atoms": 0.438}, {"formula": "CH4", "space_group": "I-43m", "share_of_atoms": 0.312, "formation_energy_eV_per_atom": -0.258, "structure_is_from": "the Materials Project"}, {"formula": "(H3O)Br·2H2O", "space_group": "Cc", "share_of_atoms": 0.172, "formation_energy_eV_per_atom": -0.978, "structure_is_from": "the Materials Project"}, {"formula": "(H3O)Br", "space_group": "R3m", "share_of_atoms": 0.078, "formation_energy_eV_per_atom": -0.827, "structure_is_from": "the Materials Project"}], "energy_above_that_mixture_meV_per_atom": 227}, "measured": ["Measured at 110 K: a = 12.730 Å, b = 4.006 Å, c = 13.003 Å and β = 100.67° (Jasinski et al., Acta Crystallographica E, 2010; COD 2226399). The relaxed volume is 4.6% smaller. In the measured cell, the relaxed fractional coordinates put every atom but H within 0.08 Å of its measured place, and every H within 0.23 Å. A measured place of H is often rough, above all where it was found with X-rays, which hardly see H and put it too near the atom that it is bonded to."], "notes_on_the_results": {"notes": ["DFT reaches this structure both by itself and after a learned potential has taken the relaxation's first steps. No distortion of lower symmetry was looked for, except any that an order of spins or orbitals brings, so the crystal may be unstable against one.", "The strongest bonds, judged by their lengths, form separate C₁₆H₁₃O₂Br groups, and the shortest contact between those is H–H at 2.27 Å. Between atoms other than H it is C–O at 3.27 Å.", "No moments survive from a start with parallel spins.", "The band gap is indirect, from the zone-boundary point k = (0.5, 0, −0.5) to a point near k = (0.42, 0.44, −0.5). The least direct gap lies at the zone-boundary point k = (0.5, 0, −0.5). Here k is in the reciprocal axes of the conventional cell."]}, "run_times": {"relaxation_and_ground_state": ["The learned potential PET-MAD, first guess at the structure, which DFT may not use (64 atoms): 59 s on 4 vCPUs (AMD EPYC).", "r²SCAN+rVV10 single point, 2 runs (64 atoms, 18 k-points, spin-polarised): 19 to 23 s each on 16 vCPUs (Intel Xeon).", "r²SCAN+rVV10 relaxation, 4 runs (64 atoms): from 15 s (18 k-points, 2 steps) to 54 s (18 k-points, 12 steps) on 16 vCPUs (Intel Xeon), summing to 2.4 min.", "r²SCAN+rVV10 single point with band energies, 3 runs (64 atoms, 18 k-points): from 20 s (bands at 10 k-points) to 48 s (bands at 50 k-points) on 16 vCPUs (Intel Xeon), summing to 1.8 min.", "Together these used 81 vCPU-minutes."]}}